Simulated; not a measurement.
{"fragment": "cyclo[CCHCHCHCCHCHCH]", "formula": "C8H6", "face": "Rh(100)", "about": "Part of a network of reactions for the thermal atomic layer deposition of Rh on itself. The slab was cut from the crystal at rev-vdW-DF2's lattice (a = 3.811 Å), and is 7.6 Å thick, with its lowest 60% of atoms held. In rev-vdW-DF2 its surface energy is 14% above that of the lowest face that was tried, (111). In rev-vdW-DF2's tests of this slab with Cl, CO and an adatom, a finer k-mesh than the energies' moved an energy of adsorption by up to 0.01 eV (0.6%), a wider cell (where the site was the same) by 0.007 eV (0.4%), and more held layers by 0.02 eV (1.1%), where the percentages are of those energies' mean size.", "method": "Plane-wave PAW DFT. rev-vdW-DF2 made the structures and vibrations, from starts that learned potentials proposed, and r²SCAN+rVV10, optB88-vdW and RPBE are single points on those structures. optB88-vdW is close kin to rev-vdW-DF2, so their agreement shows little, and RPBE has no dispersion, so it binds large fragments too weakly. A star marks what is adsorbed. Each fragment is alone in its cell on a clean face, where a film that grows is crowded and rough. Energies are electronic, with no zero-point energy unless they say so. The slab is Rh80, with its lowest 48 atoms held, in a cell of 1.16 nm² by 22.5 Å, with a dipole correction. Its k-mesh is 2×2 shifted for structures and 3×3 for energies, which are extrapolated from a Gaussian smearing of 0.2 eV. Each energy had a search for lower electronic states. rev-vdW-DF2's also tested for a magnet, and the other methods have spin only where it found one. Free molecules and solids were relaxed in rev-vdW-DF2 too, in cells and meshes of their own, and each method has one cutoff for them and the slab. Atoms count as bonded within 1.22 times the sum of their covalent radii plus 0.1 Å, and hollows of different stacking aren't told apart. Wavenumbers are with the slab held still, so by the reduced mass the stretch of a bond to one of its atoms is too low, by up to about half where that atom is much the lighter.", "search": "The learned potential PET-MAD relaxed 112 starts, which were made by docking it at random sites. It then tried 96 changes to the lowest. Another learned potential relaxed 144 more starts. DFT relaxed 2 of the proposed structures.", "known_errors": ["Against 9 binding energies of H, O and small molecules on Ru, Rh and Ir, derived from measurements, the mean absolute error was 0.33 eV (29% of the mean size) in rev-vdW-DF2, 0.49 (43%) in r²SCAN+rVV10, 0.33 (29%) in optB88-vdW and 0.29 (25%) in RPBE. In rev-vdW-DF2, all of them were too strong. RPBE's error is mostly that of NH₃ and two alkanes, which it binds too weakly or not at all. In rev-vdW-DF2, 7 differences between them of over 0.2 eV (0.61 on average) were 25% off, and 100% had the right sign. So rev-vdW-DF2 missed our pass mark (0.2 eV and 25%, with differences under 50% off and 85% right in sign). Trends between faces are barely tested. No measured case had a halogen, a precursor or a large ligand, or was on Mo or a compound.", "A random 75 early fragments were searched again, about three times as hard and from another seed. In rev-vdW-DF2 that found a state over 0.1 eV lower (3% of a mean formation energy) in 6 of them, by at most 0.8 eV. The larger ones among them had had about 50 to 65 starts on PET-MAD, where later ones have 112."], "first_starts_that_became_something_else_on_PET-MAD": {"cyclo[CCCHCHCCHCHCH]* + H*": 11, "[CH]1[CH][C]2[CH][CH][CH][C]2[CH]1*": 8, "cyclo[CCHCCHCCHCHCH]* + H*": 2, "[C]1[CH][CH][C]2[CH][CH][CH][C]12* + H*": 2, "others": 7}, "formation_energy_eV": {"reaction": "8 CH4(g) → cyclo[CCHCHCHCCHCHCH]* + 13 H2(g)", "rev-vdW-DF2": 7.32, "r²SCAN+rVV10": 8.12, "optB88-vdW": 7.52, "RPBE": 10.39, "range": "3.07 eV, 37% of their mean size (0.80 eV without RPBE)", "signs": "agree"}, "in_rev-vdW-DF2": {"bonded": "C to 2 Rh (×2); C to 1 Rh (×6)", "bonds_to_the_slab_Å": {"C1–Rh(s)": [2.02, 2.03], "C2–Rh(s)": [2.26], "C4–Rh(s)": [2.21], "C6–Rh(s)": [2.16], "C8–Rh(s)": [2.02, 2.03], "C9–Rh(s)": [2.26], "C11–Rh(s)": [2.21], "C13–Rh(s)": [2.16]}, "own_bonds_Å": {"C1–C2": 1.44, "C2–C4": 1.48, "C4–C6": 1.46, "C6–C8": 1.46, "C8–C9": 1.44, "C9–C11": 1.48, "C1–C13": 1.46, "C11–C13": 1.46}, "bader_charge_e": -0.49, "bader_charges_e": {"C1": -0.2, "C2": -0.06, "C4": -0.08, "C6": -0.07, "C8": -0.2, "C9": -0.06, "C11": -0.08, "C13": -0.07}, "work_function_eV": {"clean": 5.37, "with_it": 4.41}, "d_band_centre_of_the_bonded_atoms_when_clean_eV": -1.69, "largest_move_of_a_slab_atom_Å": 0.19, "wavenumbers_cm-1": "168 169 202 278 298 342 388 394 428 441 476 486 525 605 712 714 745 746 757 760 844 883 895 907 907 1014 1059 1103 1147 1180 1227 1279 1291 1321 1352 1356 2990 2990 2993 2994 3050 3050", "poses_and_their_eV_above_it_on_the_structures_mesh": [["C to 2 Rh (×2); C to 1 Rh (×6)", 0.0], ["C to 2 Rh (×2); C to 1 Rh (×6)", 0.45]], "structure_Å": "C1 0.00 0.00 1.50; C2 0.47 -1.24 2.05; H3 1.24 -1.24 2.84; C4 -0.45 -2.40 2.09; H5 -0.12 -3.25 2.70; C6 -1.90 -2.22 1.96; H7 -2.55 -2.87 2.56; C8 -2.38 -0.92 1.50; C9 -2.85 0.32 2.05; H10 -3.62 0.32 2.84; C11 -1.93 1.48 2.09; H12 -2.26 2.33 2.70; C13 -0.49 1.30 1.96; H14 0.17 1.95 2.56; Rh(s) -1.19 -0.46 -0.08; Rh(s) 1.48 -0.46 0.19; Rh(s) -1.18 -3.15 0.15; Rh(s) -3.86 -0.45 0.19; Rh(s) -1.20 2.24 0.15"}, "run_times": ["a search for a fragment's poses with the learned potential PET-MAD (94 atoms): 994 s on 16 vCPUs (Intel Xeon).", "relaxations with a learned potential, and not DFT (94 atoms): 14 s on one shared H100.", "rev-vdW-DF2 relaxation of a slab, 3 runs (80 to 94 atoms): 67 to 286 s each on 16 vCPUs (Intel Xeon).", "rev-vdW-DF2 single point on a slab, with a search for lower electronic states, 3 runs (80 to 94 atoms): 26 to 531 s each on 16 vCPUs (AMD EPYC, Intel Xeon).", "r²SCAN+rVV10 single point on a slab, with a search for lower electronic states, 2 runs (80 to 94 atoms): 297 to 309 s each on 16 vCPUs (Intel Xeon).", "optB88-vdW single point on a slab, with a search for lower electronic states, 2 runs (80 to 94 atoms): 98 to 167 s each on 16 vCPUs (Intel Xeon).", "RPBE single point on a slab, with a search for lower electronic states, 2 runs (80 to 94 atoms): 41 to 92 s each on 16 vCPUs (AMD EPYC, Intel Xeon).", "rev-vdW-DF2 force constants of an adsorbate by finite differences in the DFT code, 3 runs (94 atoms): 460 to 1,616 s each on 16 vCPUs (AMD EPYC, Intel Xeon)."]}